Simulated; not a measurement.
{"formula": "Zn(NH3)CO3", "space_group": "Pna2_1", "property": "point defect", "of": {"defect": "S on N's site"}, "method": {"name": "HSE06 supercell at one k-point, with the atoms held where r²SCAN+rVV10 left them after a search in PBEsol, and corrected for its size", "program": "VASP 6.6.1, with our DFT code for the band gap and the permittivities, and pydefect 0.10.1 for the correction"}, "notes": ["Charges from +1 to −1 were calculated, in a supercell of 72 atoms whose images lie 9.2 Å apart. There, at one mean-value k-point, away from Γ, VASP relaxed twelve defect structures with PBEsol, and then, with r²SCAN+rVV10, the best at each charge that the defect held. A relaxation stops, often at its first step in the second functional, once it is predicted to gain under 4 meV more in the first or 8 meV in the second, and that gain is counted. One that runs out of steps may have up to 50 meV left. The size correction (after Kumagai and Oba) uses a static permittivity of 4.5 to 5.2 by axis.", "Only the nearest neighbours are listed, so longer bonds may be left out.", "The remaining notes are on the crystal's structure and ground state.", "The gap in r²SCAN+rVV10 is typically 20 to 30% too narrow, by our tests."], "caution": "Some of these results are doubtful; see the notes after them.", "structure": {"cell": {"a": 9.197, "b": 7.544, "c": 5.256}, "sites": [["Zn", "4a", 0.1426, 0.1825, 0], ["C", "4a", 0.122, 0.8616, 0.2578], ["O", "4a", 0.0148, 0.1065, 0.7241], ["O", "4a", 0.1606, 0.7188, 0.3731], ["O", "4a", 0.218, 0.9687, 0.1745], ["N", "4a", 0.0607, 0.3455, 0.2605], ["H", "4a", 0.0446, 0.6304, 0.7112], ["H", "4a", 0.0612, 0.2818, 0.4321], ["H", "4a", 0.11, 0.4654, 0.2861]], "relaxed_in": "r²SCAN+rVV10", "starting_structure": "a calculated one from the Materials Project"}, "values": {"host_band_gap_eV": 5.8, "stable_charges": [1, -1], "transition_levels": [{"charges": "+1/-1", "above_valence_band_eV": 3.24, "below_conduction_band_eV": 2.56}]}, "ground_state": {"method": "r²SCAN+rVV10", "program": "our DFT code", "energy_above_hull_meV_per_atom": 3, "magnetic_order": "none"}, "notes_on_the_results": {"notes": ["VASP then ran HSE06 on three of the defect's structures and on the perfect cell, with the atoms held. Those are the states that were stable in r²SCAN or might become so, and the hybrid hasn't tested any other charge. The valence-band top is the perfect cell's highest level, moved by r²SCAN's step from its k-point to the true top, and the gap of 5.8 eV is HSE06's by our DFT code.", "As the Fermi level rises through the gap, the defect's charge goes from +1 to −1. (+1/−1) lies 3.24 eV above the valence-band top and 2.56 eV below the conduction-band bottom. It takes more than one electron at once (negative U), and there the charge 0 lies 1.29 eV higher.", "Counting from the valence-band top, the study from r²SCAN+rVV10's energies, in the same gap, has (+1/−1) at 3.03 eV.", "At a charge of +1, it has 1 H at 1.35 Å, where N had 3 H at 1.02 Å (of which 2 H are now 1.88 to 1.96 Å away), and lies 0.3 Å off the site, and 2 H atoms have moved 0.9 to 1.2 Å away from the defect's site. At a charge of −1, it has 1 H at 1.34 Å, where N had 3 H at 1.02 Å (of which 2 H are now 2.59 to 3.32 Å away), and lies 0.8 Å off the site, and one H atom has moved 2.7 Å away from the defect's site.", "At a charge of −1, HSE06 leaves a force of 0.8 eV/Å, net of any in the perfect cell, on an atom, so that state might gain up to some tenths of an eV by relaxing.", "At a charge of +1 and −1 at least one starting structure didn't settle, or rearranged the whole cell, and is left out.", "HSE06 often makes so wide a gap too narrow, by a few tenths of an eV or, in the widest, by over 2 eV, so levels may lie further from one edge or both than is given, and one just inside the true gap may be missed."], "on_the_method": {"known_error": "Twenty donors' levels were 0.13 eV from measured ones on average, but the eight deeper than 0.1 eV were 0.3 off and the worst 1.2."}}, "run_times": {"this_property": ["Our DFT code, r²SCAN single point (36 atoms, 45 k-points): 16 s on 4 vCPUs (AMD EPYC).", "Our DFT code, r²SCAN single point (36 atoms, 120 k-points): 16 s on 16 vCPUs (AMD EPYC).", "Our DFT code, r²SCAN single point with band energies (36 atoms, 45 k-points, bands at 54 k-points): 19 s on 16 vCPUs (AMD EPYC).", "Our DFT code, r²SCAN single point with band energies (36 atoms, 45 k-points, bands at 4 k-points): 25 s on 4 vCPUs (AMD EPYC).", "Our DFT code, HSE06 single point (36 atoms, 18 k-points): 58 s on 16 vCPUs (AMD EPYC).", "Our DFT code, r²SCAN single point with band energies (36 atoms, 64 k-points, bands at 4 k-points): 11 s on 16 vCPUs (AMD EPYC).", "Our DFT code, r²SCAN DFPT Γ-point phonons, permittivity and Born charges with their ground state (36 atoms, 45 k-points, further k-points of its own for the field's response): 84 s on 16 vCPUs (AMD EPYC).", "pydefect, finite-size charge corrections, 16 runs: 2 to 4 s each on 4 vCPUs, summing to 38 s.", "Its runs, timed or not, include those on the perfect crystal, and the semilocal search for the defect's structures."]}}